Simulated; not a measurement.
{"formula": "LiSrLa3FeO8", "space_group": "Amm2", "property": "magnetocrystalline anisotropy and orbital moments", "method": {"name": "r²SCAN with spin–orbit coupling, in the projected form, by second variation", "program": "dft", "known_error": "Our tests hardly cover such a crystal, and so don't give its error. r²SCAN has no unique form for spins that can tilt. On 60 random magnets with small cells, in the DFT code but with older PAW data and coarser k-meshes, the spin–orbit part in its multicollinear form, which we trust less, differed from the projected form's by a median of 21%, and had the other sign for 6. In the projected form, second variation came within 10% of self-consistent runs for 56 of the 58 of those that had both."}, "notes": ["These values belong to the calculated collinear order, which may well not be the real one, and another order would have others.", "None of the insulators with first-row d³ or high-spin d⁵ ions that we set against measurement had a measured anisotropy over 0.3 meV per magnetic atom. Where the calculated one was larger, PBE and r²SCAN have differed by as much as a factor of two or three.", "The anisotropy is for 0 K, and includes the dipolar energy. We haven't tested the orbital moments against measurements.", "An element's sites are numbered as they come in the structure.", "The remaining notes are on the crystal's structure and ground state.", "In our tests on oxides, the gap in r²SCAN with a U missed measured ones by 0.5 eV on average, and was about as often too wide as too narrow.", "r²SCAN+U can choose the wrong magnetic order, or give one to a crystal that really has none."], "caution": "Some of these results are doubtful; see the notes after them.", "structure": {"cell": {"a": 5.321, "b": 5.32, "c": 12.962}, "sites": [["Li", "2a", 0, 0, 0], ["Sr", "2b", 0.5, 0, 0.1295], ["La", "2a", 0, 0, 0.3465], ["La", "2a", 0, 0, 0.6282], ["La", "2b", 0.5, 0, 0.8504], ["Fe", "2b", 0.5, 0, 0.4877], ["O", "2a", 0, 0, 0.1673], ["O", "2a", 0, 0, 0.8075], ["O", "2b", 0.5, 0, 0.3211], ["O", "2b", 0.5, 0, 0.6641], ["O", "8f", 0.2568, 0.2408, 0.4861]], "relaxed_in": "r²SCAN+U (U = 2.5 eV on Fe)", "starting_structure": "a calculated one from the Materials Project"}, "values": {"anisotropy_constant_MJ_per_m3": 0.84, "anisotropy_energy_meV_per_magnetic_atom": 0.97, "easy_axis": "c", "direction_is_clear_of_the_known_error": null, "orbital_moments_μB": {"spins along c": {"Fe": 0.002, "O5": 0.003}, "spins along b": {"Fe": 0.019, "O5": 0.001}}}, "ground_state": {"method": "r²SCAN+U", "program": "dft", "energy_above_hull_meV_per_atom": 0, "magnetic_order": "antiferromagnetic"}, "notes_on_the_results": {"notes": ["In the calculated order, spins are opposed in all of the Fe–Fe pairs at 5.32 Å and in half at 7.01 Å. The real crystal's pattern can be another.", "These values may be far off, even in sign, since it is an insulator whose Fe has 4 of one spin's d orbitals, and none of the other's, over 80% full.", "Spin–orbit coupling is added to the collinear state by second variation. In r²SCAN the spin moments within atomic spheres are Fe ±2.97, O3 ±0.15, O4 ±0.11, O5 ±0.08 μB. This calculation leaves out the U, so its moments and gap differ from the ground state's. Without spin–orbit coupling, and on a rough k-mesh, the gap is about 1.5 eV.", "The easiest direction comes out as c. Spins along b cost 0.97 meV per magnetic atom more, and along a, the hardest, 0.97. The barrier between the first two is K = 0.84 MJ/m³. The order has less symmetry than the crystal, and this is for the domain whose spins are reversed by the shortest step along [0 1 −1] and kept by that along [011].", "In meV per magnetic atom, the energy along b less that along c is made of +0.96 from spin–orbit coupling in second variation and +0.01 from the dipolar fields between the atoms (without a sample's shape). Half the change in each element's spin–orbit energy is Li +0.00, Sr +0.00, La +0.01, Fe +1.01, O −0.06. That splits what two elements cause together equally between them, and would add up to the first part if second order were exact.", "Orbital moments are means over a site's atoms, projected on orthogonalised (Löwdin) atomic orbitals, in second variation, and positive where parallel to the atom's spin.", "The dipolar part is summed over the spin density of the run without spin–orbit coupling. It leaves out each atom's field on itself, taking an atom to be all the points that lie nearest to it. With touching spheres as the atoms, it would be +0.03 meV per magnetic atom, in place of +0.01.", "In its projected form, r²SCAN sees the spin density only along the direction that is being tested, so a tilt of the spins away from that direction has no exchange field.", "The finest k-mesh has 288 points, with a smearing of 0.05 eV. The directions are compared by their free energies at that smearing. The PAW data and the cutoff, of 594 eV, are the defaults of the DFT code."]}, "run_times": {"this_property": ["r²SCAN single point (28 atoms, 36 k-points, spin-polarised): 42 s on 8 vCPUs (Intel Xeon).", "NumPy and SciPy, dipolar sum over the spin density: 15 s on 8 vCPUs (Intel Xeon).", "r²SCAN single point with force-theorem magnetic anisotropy, continued from the converged state (28 atoms, 36 k-points, 288-point k-mesh for the non-self-consistent bands, spin-polarised): 10 min on 8 vCPUs (Intel Xeon).", "Together these used 88 vCPU-minutes."]}}